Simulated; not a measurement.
{"formula": "RbGaH2AsO4F3", "space_group": "C2/c", "property": "spin–orbit splittings at the band edges", "method": {"name": "r²SCAN with spin–orbit coupling", "program": "dft", "known_error": "In our tests on 11 semiconductors with no atom heavier than tellurium, r²SCAN's split-off energies were typically 5% under the measured ones (in Carrier and Wei, arXiv:cond-mat/0403409), while its gaps are usually too narrow, and its spin splittings have had only one test against measurement (Sakano et al., arXiv:1205.3005)."}, "notes": ["The bands, and so the gap, were made self-consistent with spin–orbit coupling, with no atom moved.", "The crystal has an inversion, which with time reversal keeps every level twofold, so no band's spins are split.", "Coordinates of k are in the reciprocal axes of the conventional cell.", "The remaining notes are on the crystal's structure and ground state.", "The gap in r²SCAN is typically 20 to 30% too narrow, by our tests."], "values": {"r²SCAN_gap_without_the_coupling_eV": 5.3, "r²SCAN_gap_with_the_coupling_eV": 5.3, "valence_top_at": "zone-boundary point k = (0.5, 0.5, 0)", "conduction_bottom_at": "Γ", "valence_spin_splitting_meV": 0, "valence_spin_splitting_coefficient_α_eV_Å": 0, "conduction_spin_splitting_meV": 0, "conduction_spin_splitting_coefficient_α_eV_Å": 0}, "structure": {"cell": {"a": 11.887, "b": 8.628, "c": 7.281, "beta": 120.76}, "sites": [["Rb", "4c", 0.25, 0.25, 0], ["Ga", "4a", 0, 0, 0], ["H", "8f", 0.2014, 0.4123, 0.4188], ["As", "4e", 0, 0.3022, 0.25], ["O", "8f", 0.0645, 0.2001, 0.132], ["O", "8f", 0.1214, 0.4236, 0.4286], ["F", "4e", 0, 0.9173, 0.25], ["F", "8f", 0.1735, 0.0661, 0.6095]], "relaxed_in": "r²SCAN", "starting_structure": "a calculated one from the Materials Cloud three-dimensional crystals database, as copied in the data set Massive Atomic Diversity"}, "ground_state": {"method": "r²SCAN", "program": "dft", "energy_above_hull_meV_per_atom": 0, "magnetic_order": "none"}, "notes_on_the_results": {"notes": ["Without the coupling, neither edge is a threefold level that lies clear of the other bands, so no split-off energy is given."]}, "run_times": {"this_property": ["r²SCAN+SOC single point with band energies (24 atoms, 36 k-points, with a search for the band edges over many further k-points): 20 s on 16 vCPUs (AMD EPYC)."]}}